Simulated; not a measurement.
{"formula": "Rb2NdErTe4", "space_group": "P2/m", "property": "band gap", "method": {"name": "HSE06, without phonons or spin–orbit coupling", "program": "our DFT code", "known_error": "In our tests on six semiconductors with 4f electrons in the core, HSE06's gap was narrower than the measured one, mostly an edge of absorption, by 0.35 eV on average and by up to 0.6."}, "notes": ["Spin–orbit coupling, which is left out, may narrow this gap.", "In our tests on 257 tellurides, it took 0.2 eV off the gap in the median, and up to 0.6.", "Real 4f levels can lie within the gap, and absorb light below it.", "The gap with spin–orbit coupling isn't calculated, since our PAW files with 4f electrons in the core are only scalar-relativistic.", "Coordinates of k are in the reciprocal axes of the conventional cell.", "The remaining notes are on the crystal's structure and ground state.", "Nd and Er are calculated as trivalent, with their 4f electrons held in the core, so those moments and levels are left out. Their PAW files are pslibrary's, regenerated with an added f projector that was set by agreement with VASP."], "values": {"band_gap_eV": 1.89, "gap_type": "direct", "valence_top_at": "Γ", "conduction_bottom_at": "Γ", "least_direct_gap_eV": 1.89, "band_gap_with_spin_orbit_eV": null}, "structure": {"cell": {"a": 7.847, "b": 4.525, "c": 8.837, "beta": 107.18}, "sites": [["Rb", "1a", 0, 0, 0], ["Rb", "1e", 0.5, 0.5, 0], ["Nd", "1f", 0, 0.5, 0.5], ["Er", "1g", 0.5, 0, 0.5], ["Te", "2m", 0.2442, 0, 0.706], ["Te", "2n", 0.2747, 0.5, 0.2984]], "relaxed_in": "r²SCAN+rVV10", "starting_structure": "a calculated one from the Alexandria database"}, "ground_state": {"method": "r²SCAN+rVV10", "program": "our DFT code", "energy_above_hull_meV_per_atom": 5, "band_gap_eV": 1.53, "magnetic_order_without_4f_moments": "none"}, "notes_on_the_results": {"notes": ["The conduction bands are as low at the zone-boundary point k = (0.5, 0.5, −0.5), to within 0.01 eV."]}, "run_times": {"this_property": ["Our DFT code, HSE06 single point with band energies (8 atoms, 45 k-points, bands at 4 k-points): 2.6 min on 16 vCPUs (Intel Xeon)."]}}